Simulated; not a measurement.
{"formula": "Ta2Cr3Al", "space_group": "R-3m", "property": "plasma frequency and Fermi velocity", "method": {"name": "r²SCAN", "program": "The DFT code and BoltzTraP2 26.3.1", "known_error": "In our tests on 28 metals, its plasma frequencies missed the measured ones by 13% in the median and were mostly too high, most of all in the magnets Fe and FeSn, at 1.7 and 2.6 times the measured."}, "notes": ["BoltzTraP2 interpolated the bands from 288 irreducible k-points. The sums over the Fermi surface are at 300 K, without spin–orbit coupling. The plasma frequency is Drude's, unscreened. All electrons are taken to have one mean free path λ, which isn't calculated. Correlations that make electrons heavier are left out.", "The remaining notes are on the crystal's structure and ground state.", "r²SCAN puts the magnetic metals Cr, Fe and Co too low in energy beside many of their compounds, so one that has been made can seem unstable, most of all where that element is among its competing phases."], "structure": {"cell": {"a": 4.814, "c": 12.539}, "sites": [["Ta", "6c", 0, 0, 0.3779], ["Cr", "9d", 0.5, 0, 0.5], ["Al", "3a", 0, 0, 0]], "relaxed_in": "r²SCAN", "starting_structure": "a calculated one from the Alexandria database"}, "values": {"plasma_frequency_eV": 4.26, "rms_fermi_velocity_1e5_m_per_s": 4.15, "resistivity_times_mean_free_path_1e-16_ohm_m2": 11.7, "lowest_plasma_frequency_eV": 3.83, "highest_plasma_frequency_eV": 4.45, "resistivity_times_mean_free_path_along_best_axis_1e-16_ohm_m2": 10.5, "resistivity_times_mean_free_path_along_worst_axis_1e-16_ohm_m2": 15.1}, "ground_state": {"method": "r²SCAN", "program": "dft", "energy_above_hull_meV_per_atom": 75, "magnetic_order": "none"}, "notes_on_the_results": {"notes": ["The plasma frequency is 4.45 eV in the ab plane and 3.83 along c, with a root mean square of 4.26. On their own k-mesh, these sums have 0.56 states per eV and atom at the Fermi level.", "The resistivity times λ is 10.5 × 10⁻¹⁶ Ω m² in the ab plane and 15.1 along c, with a harmonic mean of 11.7."]}, "run_times": {"this_property": ["r²SCAN single point with band energies, 3 runs (6 atoms, 8×8×8 k-mesh): from 15 s (bands at 111 k-points) to 18 s (bands at 288 k-points) on 4 vCPUs (AMD EPYC), summing to 49 s.", "BoltzTraP2, band interpolation and Boltzmann transport, 2 runs (6 atoms, 4 bands): 4 s (111 irreducible k-points) and 6 s (288 irreducible k-points) on 4 vCPUs (AMD EPYC).", "Together these used 3.9 vCPU-minutes."]}}